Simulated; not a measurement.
{"property": "XPS core-level shifts at a defect", "host": "bulk hexagonal BN", "formula": "BN", "space_group": "P6_3/mmc", "defect": "C on a site of B", "symbol": "C_B(-1)", "charge": -1, "series": ["Core-level shifts of C in bulk hexagonal BN", "Core-level shifts of the host's atoms around a guest on a site of B in bulk hexagonal BN"], "method": "Every value is calculated by DFT, and not measured, in the plane-wave PAW program VASP 6.6.1. The cell has 168 sites, on the measured lattice (Wyckoff, Crystal Structures, volume 1, 1963), with one mean-value k-point, a cutoff of 410 eV and the PAW files B_GW, C and N. The start is the lowest state of this charge in an earlier search of many sites, shapes and spins, in r²SCAN and HSE06. Its relaxation is in the meta-GGA r²SCAN, as a closed shell. That state's bonds, charges and core levels are used to choose at most three atoms, within 5.5 Å of the defect. On that structure, r²SCAN, the screened hybrid HSE06 and the GGA PBEsol give each one's binding energy as the difference of two total energies (ΔSCF), without and with a whole core hole. Its electron leaves the cell, the valence electrons relax, and the atoms and the other core electrons are held. The hole has no spin, and there is no spin–orbit coupling. Such an energy holds a constant of the PAW file, so only its shift is given, from a reference in the same supercell. Our own code aligns each cell with the perfect one by its far atoms' core levels, and takes out the potential of a charged defect's images, as Kumagai and Oba's point charges (Phys. Rev. B 89, 195205) in the crystal's calculated static permittivity. Bader charges are from critic2, with the smooth valence density summed in the whole density's basins, so they can differ from all-electron ones. The warm-ups start from neutral atoms' density, which in a charged cell draws a harmless warning from VASP's mixer (BRMIX).", "definitions": "A positive shift is to a higher binding energy. It's that between two peaks of one sample, with one Fermi level, in the limit of few defects. A defect that moves the Fermi level also moves all the peaks together, which isn't counted. A charged defect's own potential is counted, with no screening by free carriers or by a nearby defect of the other sign. The initial-state part is from the Kohn–Sham core level in the ground state, and the screening part is the rest, which is negative where the electrons screen the hole better than at the reference. The final state is the one that an SCF with a closed shell reached, and there are no satellites, widths or intensities. Few atoms lie beside a dilute defect, so a shift doesn't show that its peak could be seen. A small v is a vacancy.", "lab_check": "This method missed its lab check, whose mark was a mean miss of 25%. On 36 shifts of a host's atom with one or two known bonds changed, r²SCAN's mean miss was 0.63 eV, or 56% of the measured shifts' mean size (59% in HSE06 and 52% in PBEsol). Of the 34 that were measured at 0.3 eV or more, it gave 33 the right sign and 1 almost no shift, but it gave the smaller shift of Si–H in silicon the wrong sign. All are lines of O, C, Si, Ge or As, so no metal's line was checked, and none was measured at a lone defect in a bulk crystal. They are of the same bond at a surface, at an interface or in a film, where its strain, screening and charge differ. Our shift was too large in 13 of the 14 where our defect was charged (mostly O–H), and too small in 15 of the 22 where it was neutral. On 6 shifts between two forms of a guest, mostly in heavily doped or implanted samples, r²SCAN's mean miss was 2.55 eV (89%), with every sign right. Most of that miss is from two shifts in SiO₂ between forms of opposite charge, which it made about 2.5 times too large.", "known_error": "In our tests in r²SCAN, a cell about twice as large moved 35 shifts at 16 charged defects by a mean 0.02 eV (1.5% of their mean size) and at most 0.08, and 12 shifts at 6 neutral ones by a mean 0.04 eV (6%) and at most 0.15, at a deep defect in silicon. A cutoff of 600 eV with harder PAW files for the light elements moved 20 shifts by a mean 0.01 eV (0.7%). Like atoms' core levels in the perfect cells differ by up to 0.04 eV, and mostly by under 0.01, so a shift of under 0.1 eV means little. Searching 61 defects again, with three times the random moves, found a lower state at 7 of their 183 stable charges (4%).", "notes": ["In our test on one pair of gas molecules, the frozen core of this PAW file for B made the B 1s shift 7% larger than all-electron ΔSCF's in PySCF."], "lines": [{"line": "C 1s", "atom": "C1", "which": "the defect's own C", "neighbours_in_r²SCAN": "3 N at 1.49 Å", "Bader_charge_in_r²SCAN_e": 0.79, "against": "the line of C_N(-1) in the same crystal", "shift_eV": {"r²SCAN": 4.03, "HSE06": 4.0, "PBEsol": 3.96}, "agreement_between_methods": "The three methods agree on the sign. They span 0.07 eV, or 2% of their mean size.", "parts_in_r²SCAN_eV": {"initial_state": 4.28, "screening": -0.25}, "alignment_and_images_included_in_r²SCAN_eV": -0.01, "reference_sites_in_r²SCAN": [{"neighbours": "3 B at 1.46 Å", "Bader_charge_e": -2.5}]}, {"line": "N 1s", "atom": "N4", "which": "the N whose bonds the defect changes most, or one of several such, which is on or near a site of its own, 1.5 Å from the nearest part of the defect", "neighbours_in_r²SCAN": "2 B at 1.43 Å and 1 C at 1.49 Å", "Bader_charge_in_r²SCAN_e": -1.91, "against": "the line of N in the perfect crystal", "shift_eV": {"r²SCAN": -1.12, "HSE06": -1.16, "PBEsol": -0.95}, "agreement_between_methods": "The three methods agree on the sign. They span 0.21 eV, or 20% of their mean size.", "parts_in_r²SCAN_eV": {"initial_state": -0.79, "screening": -0.33}, "alignment_and_images_included_in_r²SCAN_eV": -0.69, "reference_sites_in_r²SCAN": [{"neighbours": "3 B at 1.45 Å", "Bader_charge_e": -2.22}]}, {"line": "B 1s", "atom": "B7", "which": "of the B at and around the defect, the one with the largest initial-state shift, which is on or near a site of its own, 2.5 Å from the nearest part of the defect", "neighbours_in_r²SCAN": "3 N at 1.43 to 1.46 Å", "Bader_charge_in_r²SCAN_e": 2.2, "against": "the line of B in the perfect crystal", "shift_eV": {"r²SCAN": -1.78, "HSE06": -1.75, "PBEsol": -1.7}, "agreement_between_methods": "The three methods agree on the sign. They span 0.08 eV, or 5% of their mean size.", "parts_in_r²SCAN_eV": {"initial_state": -1.12, "screening": -0.66}, "alignment_and_images_included_in_r²SCAN_eV": -0.68, "reference_sites_in_r²SCAN": [{"neighbours": "3 N at 1.45 Å", "Bader_charge_e": 2.22}]}], "structure_in_r²SCAN": {"shape": "One C lies 0.50 Å from a 3-fold site of B, with 3 N at 1.49 Å.", "largest_force_eV_per_Å": 0.03, "triplet_above_the_closed_shell_at_this_structure_and_k_point_eV": 1.42, "nearest_and_most_shifted_atoms": {"columns": "atom, x, y and z (Å from the defect's middle), Bader charge (e), and initial-state shift (eV; B 1s, C 1s and N 1s) from its own site in the perfect crystal, or for one of the defect's own atoms from its reference", "rows": ["C1 0.000 0.000 0.000 +0.79 +4.28", "N2 1.223 -0.702 -0.474 -1.91 -0.78", "N3 -1.223 -0.702 -0.475 -1.91 -0.78", "N4 0.000 1.414 -0.470 -1.91 -0.79", "B5 1.242 -2.133 -0.509 +2.20 -1.07", "B6 -1.242 -2.133 -0.509 +2.20 -1.07", "B7 -2.470 -0.004 -0.514 +2.20 -1.12", "B8 2.471 -0.004 -0.513 +2.20 -1.12", "B9 -1.228 2.147 -0.509 +2.20 -1.08", "B10 1.229 2.146 -0.508 +2.20 -1.08", "N11 0.000 -2.883 -0.466 -2.22 -0.96", "N12 -2.500 1.447 -0.468 -2.23 -0.97", "N13 2.501 1.447 -0.468 -2.23 -0.97", "N14 -0.003 -0.012 3.078 -2.22 -0.98", "B15 -0.003 1.421 2.930 +2.22 -0.69", "B16 1.239 -0.729 2.928 +2.22 -0.69"]}, "references": {"C_N(-1)": "One C lies on a 3-fold site of N, with 3 B at 1.46 Å."}, "primitive_cell_Å": ["2.5040 0.0000 0.0000", "-1.2520 2.1685 0.0000", "0.0000 0.0000 6.6610"], "supercell_matrix": [[-2, 3, -1], [-2, 3, 1], [5, 3, -1]], "nearest_image_Å": 12.8}, "run_times": ["r²SCAN relaxation in VASP, with core levels and a triplet's single point, 2 runs (168 atoms): 270 to 389 s each on 16 vCPUs (AMD EPYC).", "r²SCAN relaxation of the perfect cell in VASP, with core levels (168 atoms): 107 s on 16 vCPUs (AMD EPYC).", "r²SCAN single point in VASP, and its Bader charges in critic2, 3 runs (168 atoms): 149 to 237 s each on 16 vCPUs (AMD EPYC, Intel Xeon).", "r²SCAN single points without a core hole and with each, in VASP, from a semilocal warm-up, 4 runs (168 atoms): 329 to 748 s each on 16 vCPUs (AMD EPYC, Intel Xeon).", "HSE06 single point without a core hole, in VASP, from a semilocal warm-up, 3 runs (168 atoms): 433 to 569 s each on 16 vCPUs (AMD EPYC, Intel Xeon).", "HSE06 single point with a core hole, in VASP, from a semilocal warm-up, 6 runs (168 atoms): 356 to 547 s each on 16 vCPUs (AMD EPYC, Intel Xeon).", "PBEsol single points without a core hole and with each, in VASP, from a semilocal warm-up, 4 runs (168 atoms): 134 to 243 s each on 16 vCPUs (AMD EPYC, Intel Xeon).", "PBEsol single point without a core hole, in VASP, from a semilocal warm-up (168 atoms): 57 s on 16 vCPUs (AMD EPYC)."]}